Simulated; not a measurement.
{"formula": "Ca2MnSbO6", "space_group": "P2_1/m", "property": "vacancy", "of": {"defect": "Sb vacancy", "charge": 0}, "method": {"name": "r²SCAN+U (U = 1.7 eV on Mn) supercell, relaxed in a fixed cell", "program": "dft", "known_error": ""}, "notes": ["It is in an antiferromagnetic supercell of 80 atoms that repeats every 9.5 Å.", "In the compound the chemical potential of Sb is at most its element's, and wherever it is lower, the vacancy costs less by as much.", "Only the neutral defect was calculated, though in a crystal with a gap a charged one may cost less.", "The values leave out spin–orbit coupling.", "The remaining notes are on the crystal's structure and ground state.", "A real form can lie above another if it is made at high pressure or temperature. DFT can also misrank two forms, as r²SCAN puts rutile above anatase, and hcp Co above bcc.", "In our tests on oxides, the gap in r²SCAN with a U missed measured ones by 0.5 eV on average, and was about as often too wide as too narrow.", "r²SCAN+U can choose the wrong magnetic order, or give one to a crystal that really has none."], "structure": {"cell": {"a": 5.525, "b": 7.615, "c": 5.613, "beta": 93.96}, "sites": [["Ca", "2e", 0.0205, 0.25, 0.56], ["Ca", "2e", 0.5081, 0.25, 0.0388], ["Mn", "2a", 0, 0, 0], ["Sb", "2d", 0.5, 0, 0.5], ["O", "2e", 0.6018, 0.25, 0.4625], ["O", "2e", 0.9194, 0.25, 0.9653], ["O", "4f", 0.1977, 0.0473, 0.2966], ["O", "4f", 0.32, 0.0497, 0.7787]], "relaxed_in": "r²SCAN+U (U = 1.7 eV on Mn)", "starting_structure": "a calculated one from the Materials Project"}, "values": {"formation_energy_with_its_atom_put_in_its_element_eV": 6.42, "element_as": "rhombohedral Sb (space group R-3m)", "change_of_net_moment_muB": 1.0}, "ground_state": {"method": "r²SCAN+U", "program": "dft", "energy_above_hull_meV_per_atom": 14, "magnetic_order": "antiferromagnetic"}, "notes_on_the_results": {"notes": ["Relaxing moves the nearest atoms: 6 O by 0.01 to 0.48 Å outwards. The distances that shorten by 0.4 Å or more, to under 3.6 Å, are 2 Mn–O from 2.26 to 1.78 Å, 2 Ca–Ca from 3.90 to 3.48 Å, 2 Ca–Ca from 4.04 to 3.50 Å, 2 Ca–O from 3.31 to 2.54 Å, 2 Ca–O from 3.29 to 2.72 Å, 3 Ca–O from 3.43 to 2.88 Å and 2 more, which may include new bonds.", "The crystal's gap in r²SCAN+U is 0.98 eV, and the vacancy leaves 1.0 empty states in it, about 0.7 eV above the valence band.", "If Sb's charge in the crystal is +5, as was assumed, its vacancy leaves five holes. A U can hold them on single atoms, so relaxations were started with them on chosen atoms, and with none chosen. In the lowest, they go mainly to 1 Mn at 3.8 Å, 2 Mn at 4.1 Å and 2 Mn at 5.4 Å from the empty site. The moment within those atoms' spheres is 2.5 to 2.7 μB, against 3.4 in the crystal. Every start ended in that state. No start put a lone hole on a single anion. Other placements may be lower.", "A learned potential (PET-OMat) gave DFT its first guess, and found no other low minimum by pushing the atoms around this vacancy. Five further starting structures for DFT had a new bond or two between the vacancy's anions, or one anion moved into the empty site. Those gave no clearly lower form. Also relaxed: the same site from a starting structure with an anion in the empty site, 1.77 eV higher (its largest move is O's 1.02 Å and its shortest new contact is O–O at 1.48 Å); the same site from a starting structure with bonded anions, 1.88 eV higher (its largest move is O's 1.48 Å and its shortest new contact is O–O at 1.40 Å); the same site from a starting structure with bonded anions, 2.15 eV higher (its largest move is O's 1.18 Å and its shortest new contact is O–O at 1.40 Å); the same site from a starting structure with bonded anions, 4.32 eV higher.", "The remaining notes are on the crystal's structure and ground state.", "Another structure of this formula, one from the Materials Project in space group P-1, lies 13 meV per atom below the crystal."]}, "run_times": {"this_property": ["The learned potential PET-OMat, relaxations of a supercell with a vacancy (79 atoms, 1 defect position): 85 s on 16 vCPUs (AMD EPYC).", "r²SCAN+U relaxation in a fixed cell, 21 runs (12 k-points, spin-polarised): from 2.9 min (79 atoms, 11 steps) to 20 min (79 atoms, 23 steps) on 16 vCPUs, summing to 3.1 h.", "r²SCAN+U single point, 3 runs (spin-polarised): from 16 s (40 atoms, 24 k-points) to 6.5 min (79 atoms, 45 k-points) on 16 vCPUs (Intel Xeon), summing to 7.4 min.", "Together these used 52 vCPU-hours.", "Its runs, timed or not, include those on the perfect crystal, but not any shared ones behind its element's energy."]}}